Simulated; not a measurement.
{"formula": "SrRh2Zn3", "space_group": "P6/mmm", "property": "electric field gradients and quadrupole couplings", "method": {"name": "r²SCAN", "program": "dft", "known_error": "In our tests on 74 crystals, 83 quadrupole couplings of various elements lay typically 10% from the measured ones, and within 25% four times in five, though small ones can be far off."}, "notes": ["The gradients are for atoms at rest. Vzz is the tensor's principal value of largest size. A coupling is the size of eQVzz/h, for the isotope's tabulated quadrupole moment Q (Stone, IAEA, INDC(NDS)-0833, 2021)."], "caution": "Some of these results are doubtful; see the notes after them.", "values": {"sites": {"Sr": {"Vzz_1e21_V_per_m2": 15.3, "asymmetry": 0.0, "isotope": "87Sr", "quadrupole_coupling_size_MHz": 113, "highest_NQR_line_MHz": 18.8}, "Rh": {"Vzz_1e21_V_per_m2": 2.35, "asymmetry": 0.0}, "Zn": {"Vzz_1e21_V_per_m2": 7.6, "asymmetry": 0.14, "Vzz_axis": "at right angles to c", "isotope": "67Zn", "quadrupole_coupling_size_MHz": 22.4, "highest_NQR_line_MHz": 6.7}}}, "structure": {"cell": {"a": 5.599, "c": 3.935}, "sites": [["Sr", "1a", 0, 0, 0], ["Rh", "2c", "1/3", "2/3", 0], ["Zn", "3g", 0.5, 0, 0.5]], "relaxed_in": "r²SCAN", "starting_structure": "a calculated one from the Alexandria database"}, "ground_state": {"method": "r²SCAN", "program": "dft", "energy_above_hull_meV_per_atom": 0, "magnetic_order": "none"}, "notes_on_the_results": {"notes": ["Among the atoms of Zn, Vzz lies along 3 different directions.", "At Sr and Rh, a coarser mesh of k-points may change the gradient by up to a quarter, or by 0.04 × 10²¹ V/m² where it is small."]}, "run_times": {"this_property": ["r²SCAN single point with electric field gradients (6 atoms, 4,725 k-points): 10 s on 16 vCPUs (AMD EPYC).", "r²SCAN single point with electric field gradients (6 atoms, 2,304 k-points): 16 s on 4 vCPUs (AMD EPYC).", "Together these used 3.7 vCPU-minutes."]}}